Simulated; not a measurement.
{"material": "Ru on ZnO(10-10)", "family": "contacts to zinc oxide and gallium oxide", "design": {"semiconductor": "ZnO", "face": "(10-10)", "contact": "Ru"}, "name": "Ru on ZnO(10-10)", "semiconductor": "ZnO", "semiconductor_face": "(10-10)", "contact": "Ru", "contact_structure": "hcp", "contact_space_group": "P6_3/mmc", "spin": "none, so any magnetic order is left out", "terminating_element": null, "segregated_element": null, "method": "Periodic cells of alternating semiconductor and contact, each with two interfaces and its own orientation of the contact, which takes the strain. The learned potential PET-MAD chose each cell's endings and arrangement. Our DFT code then relaxed all but the semiconductor's middle in r²SCAN (PAW, 480 eV). A barrier joins r²SCAN's Fermi level to the bulk's HSE06 band edges through the electrostatic potential in that middle, with spin–orbit coupling in the valence edge. It and the interface energy are means of the cell's two interfaces. The interface energy is against the bulk semiconductor and the strained contact, whose strain energy is the learned potential's, at the chemical potentials given, which are in the middle of any range that is left free, and against the pure element for any added atoms. That with no reservoir has each cell at the potentials that favour it least, of those that the two crystals allow. A relaxation has settled once its forces are under 0.12 eV/Å and the next step promises under 0.03 eV, or once they are under 0.35 eV/Å and two steps have gained under 0.03 eV.", "check_against_measurements": {"summary": "This method failed its comparison with measurements on such contacts. Against published electron barriers of 28 contacts on ZnO and β-Ga₂O₃, it was 0.57 eV off (root mean square), and 0.28 eV too low on average. The difference between two contacts was 0.75 eV off, which is worse than the 0.25 eV of predicting none, as it makes barriers vary with the metal far more than measured ones do. Compounds and interface energies are unchecked. That comparison came before the search was made to favour stoichiometric faces, and a rerun of most of its cases was still worse than predicting none. The calculated gaps of ZnO and β-Ga₂O₃ are only 2.50 and 4.19 eV, against a measured 3.35 (as quoted in Allen's thesis, University of Canterbury, 2008) and 4.88 (as quoted by Mock et al., Physical Review B 96, 245205, 2017), so hole barriers are probably too low. So these values are this method's, and aren't known to be a real contact's.", "properties": {}}, "notes": ["every interface is clean and at 0 K; the search lets the outer 3 to 4 Å of each crystal mix, which for a reactive metal can take up most or all of the contact, as that may be only 11 Å thick", "the search is short and can miss the lowest arrangement, and the barriers have no image lowering or band bending", "the k-mesh is shifted to leave out the zone's centre, so states at a band's very edge aren't sampled; a negative barrier means that the Fermi level lies in the band, and its size is rough", "VASP supplied the band edges' small steps from the k-mesh to the true extrema, and the spin–orbit shift", "in choosing the cells, any more or less O than a stoichiometric face has was priced at whichever end of the semiconductor's range of chemical potentials favours it least"], "caution": "Some of these results are doubtful; see the notes after them.", "electron_barrier_eV": 0.24, "hole_barrier_eV": 2.26, "hse06_band_gap_eV": 2.5, "interface_energy_J_per_m2": 2.78, "interface_energy_with_no_reservoir_J_per_m2": 2.78, "values_are": "means over the cells", "cells_without_a_result": 0, "barrier_standard_error_eV": 0.14, "barrier_standard_error_is": "from the 0.27 eV by which such a contact's cells usually scatter", "chemical_potentials_against_the_elements_eV": {"Zn": -1.64, "O": -1.64, "Ru": 0.0}, "cells": [{"contact_face": "(10-10)", "contact_strains_percent": [1.3, -3.4], "area_angstrom2": 67.7, "formula": "O64Ru72Zn64", "electron_barrier_eV": 0.26, "hole_barrier_eV": 2.24, "interface_energy_J_per_m2": 2.86, "k_mesh": [6, 2, 1], "largest_force_eV_per_angstrom": 0.078, "relaxation_settled": true, "thickest_mixed_layer_angstrom": 0.0, "contact_atoms": 72, "contact_atoms_over_3.6_angstrom_from_the_semiconductors": 48, "structure_from_the_learned_potential": {"lattice_angstrom": [[0.0, 5.226, 0.0], [-12.955, 0.0, 0.0], [4.327, -2.595, 37.009]], "species": ["Ru", "Ru", "Ru", "Ru", "Ru", "Ru", "Ru", "Ru", "Ru", "Ru", "Ru", "Ru", "Ru", "Ru", "Ru", "Ru", "Ru", "Ru", "Ru", "Ru", "Ru", "Ru", "Ru", "Ru", "Zn", "Zn", "O", "O", "O", "O", "Zn", "Zn", "Zn", "Zn", "O", "Zn", "O", "O", "O", "Zn", "O", "O", "Zn", "O", "Zn", "Zn", "O", "Zn", "O", "O", "O", "O", "Zn", "Zn", "Zn", "Zn", "Zn", "O", "Zn", "O", "Zn", "O", "Zn", "O", "Zn", "O", "Zn", "O", "Zn", "O", "Zn", "O", "Zn", "O", "Zn", "O", "Zn", "O", "Zn", "O", "Zn", "O", "Zn", "O", "Zn", "O", "Zn", "O", "Zn", "O", "Zn", "O", "Zn", "O", "Zn", "O", "Zn", "O", "Zn", "O", "Zn", "O", "Zn", "O", "Zn", "O", "Zn", "O", "Zn", "O", "Zn", "O", "Zn", "O", "Zn", "O", "Zn", "O", "Zn", "O", "Zn", "Zn", "Zn", "Zn", "O", "O", "O", "O", "Zn", "O", "Zn", "Zn", "O", "Zn", "O", "O", "Zn", "O", "O", "O", "Zn", "O", "Zn", "Zn", "Zn", "Zn", "O", "O", "O", "O", "Zn", "Zn", "Ru", "Ru", "Ru", "Ru", "Ru", "Ru", "Ru", "Ru", "Ru", "Ru", "Ru", "Ru", "Ru", "Ru", "Ru", "Ru", "Ru", "Ru", "Ru", "Ru", "Ru", "Ru", "Ru", "Ru", "Ru", "Ru", "Ru", "Ru", "Ru", "Ru", "Ru", "Ru", "Ru", "Ru", "Ru", "Ru", "Ru", "Ru", "Ru", "Ru", "Ru", "Ru", "Ru", "Ru", "Ru", "Ru", "Ru", "Ru"], "cartesian_positions_angstrom": [[-1.093, 3.5, -15.374], [-5.4, 3.5, -15.368], [-9.724, 3.516, -15.362], [-9.725, 0.9, -15.355], [-1.08, 0.892, -15.323], [-5.413, 0.893, -15.322], [-11.878, 2.229, -14.591], [-7.57, 2.23, -14.589], [-3.246, 2.208, -14.556], [-7.566, 4.806, -14.56], [-11.88, 4.805, -14.561], [-3.246, 4.79, -14.543], [-9.719, 2.17, -13.052], [-1.09, 4.767, -13.046], [-5.393, 4.768, -13.044], [-1.096, 2.214, -13.033], [-5.387, 2.214, -13.03], [-9.719, 4.82, -13.016], [-7.484, 0.902, -12.39], [-11.957, 0.902, -12.392], [-3.242, 0.865, -12.346], [-11.821, 3.484, -12.23], [-7.627, 3.485, -12.227], [-3.241, 3.44, -12.037], [-1.603, 0.071, -10.403], [-4.882, 0.073, -10.405], [-4.682, 3.307, -10.31], [-1.801, 3.306, -10.308], [-11.391, 3.237, -10.18], [-8.04, 3.239, -10.175], [-11.303, 5.216, -10.119], [-8.134, 5.217, -10.116], [-0.151, 2.614, -9.43], [-6.326, 2.614, -9.426], [-3.242, 0.639, -9.344], [-9.717, 2.593, -9.372], [-0.041, 0.639, -9.327], [-6.44, 0.639, -9.325], [-9.719, 0.631, -9.219], [-3.241, 2.584, -9.183], [-0.03, 3.227, -7.536], [-6.448, 3.227, -7.534], [-3.24, 5.226, -7.465], [-9.717, 3.221, -7.495], [-0.03, 5.206, -7.449], [-6.45, 5.206, -7.447], [-3.239, 3.258, -7.378], [-9.718, 5.189, -7.344], [-1.629, 0.632, -6.531], [-4.851, 0.632, -6.53], [-8.069, 0.621, -6.529], [-11.367, 0.621, -6.53], [-11.361, 2.606, -6.571], [-8.074, 2.606, -6.57], [-1.597, 2.608, -6.507], [-4.881, 2.607, -6.505], [-4.856, 0.007, -4.655], [-4.863, 3.255, -4.66], [-1.622, 0.007, -4.655], [-1.614, 3.255, -4.661], [-11.341, -0.003, -4.65], [-11.337, 3.241, -4.699], [-8.092, -0.003, -4.649], [-8.095, 3.241, -4.699], [-6.478, 2.62, -3.74], [-6.478, 0.64, -3.74], [-3.239, 2.62, -3.74], [-3.239, 0.64, -3.74], [0.0, 2.62, -3.74], [0.0, 0.64, -3.74], [-9.716, 2.62, -3.74], [-9.716, 0.64, -3.74], [-3.239, 0.008, -1.87], [-3.239, 3.253, -1.87], [0.0, 0.008, -1.87], [0.0, 3.253, -1.87], [-9.716, 0.008, -1.87], [-9.716, 3.253, -1.87], [-6.478, 0.008, -1.87], [-6.478, 3.253, -1.87], [-4.858, 2.62, -0.935], [-4.858, 0.64, -0.935], [-1.619, 2.62, -0.935], [-1.619, 0.64, -0.935], [-11.336, 2.62, -0.935], [-11.336, 0.64, -0.935], [-8.097, 2.62, -0.935], [-8.097, 0.64, -0.935], [-1.619, 0.008, 0.935], [-1.619, 3.253, 0.935], [-11.336, 0.008, 0.935], [-11.336, 3.253, 0.935], [-8.097, 0.008, 0.935], [-8.097, 3.253, 0.935], [-4.858, 0.008, 0.935], [-4.858, 3.253, 0.935], [-3.239, 2.62, 1.87], [-3.239, 0.64, 1.87], [0.0, 2.62, 1.87], [0.0, 0.64, 1.87], [-9.716, 2.62, 1.87], [-9.716, 0.64, 1.87], [-6.478, 2.62, 1.87], [-6.478, 0.64, 1.87], [0.0, 0.008, 3.74], [0.0, 3.253, 3.74], [-9.716, 0.008, 3.74], [-9.716, 3.253, 3.74], [-6.478, 0.008, 3.74], [-6.478, 3.253, 3.74], [-3.239, 0.008, 3.74], [-3.239, 3.253, 3.74], [-1.614, 2.612, 4.651], [-1.618, 0.629, 4.699], [-11.333, 2.622, 4.656], [-11.341, 0.644, 4.658], [-8.099, 2.622, 4.657], [-8.092, 0.644, 4.659], [-4.863, 2.612, 4.652], [-4.86, 0.629, 4.699], [-8.074, 5.226, 6.506], [-11.36, 5.226, 6.506], [-4.882, 5.226, 6.572], [-1.597, 5.225, 6.572], [-1.59, 3.24, 6.529], [-4.886, 3.24, 6.53], [-8.103, 3.251, 6.53], [-11.326, 3.251, 6.529], [-3.238, 2.585, 7.348], [-9.717, 0.653, 7.374], [-12.926, 2.6, 7.448], [-6.504, 2.602, 7.452], [-3.239, 0.616, 7.498], [-9.715, 2.622, 7.464], [-6.508, 0.622, 7.535], [-12.926, 0.622, 7.534], [-9.716, 5.21, 9.182], [-3.236, 3.255, 9.221], [-12.915, 3.263, 9.324], [-6.514, 3.264, 9.327], [-3.238, 5.218, 9.378], [-9.716, 3.264, 9.343], [-12.803, 5.238, 9.428], [-6.629, 5.239, 9.43], [-1.652, 2.616, 10.119], [-4.819, 2.618, 10.123], [-1.56, 0.637, 10.177], [-4.916, 0.639, 10.178], [-11.158, 0.708, 10.305], [-8.277, 0.707, 10.306], [-11.357, 2.699, 10.4], [-8.076, 2.698, 10.401], [-9.724, 0.844, 12.033], [-5.345, 0.892, 12.229], [-1.148, 0.892, 12.23], [-9.723, 3.496, 12.34], [-5.483, 3.534, 12.386], [-1.014, 3.535, 12.39], [-3.243, 2.228, 13.014], [-11.867, 4.843, 13.032], [-7.576, 4.844, 13.03], [-11.872, 2.175, 13.041], [-7.573, 2.174, 13.04], [-3.244, 4.804, 13.051], [-9.722, 2.196, 14.539], [-5.401, 2.211, 14.556], [-1.086, 2.211, 14.558], [-9.721, 4.839, 14.552], [-5.397, 4.86, 14.586], [-1.089, 4.86, 14.59], [-11.887, 3.523, 15.32], [-7.554, 3.523, 15.319], [-3.243, 3.531, 15.352], [-3.243, 0.923, 15.359], [-11.874, 0.906, 15.371], [-7.568, 0.906, 15.365], [-5.404, 0.911, 16.932], [-1.081, 0.909, 16.938], [-9.72, 0.904, 16.936], [-5.404, 3.523, 16.928], [-1.078, 3.522, 16.93], [-9.721, 3.516, 16.882], [-7.564, 4.82, 17.722], [-3.242, 4.827, 17.724], [-11.874, 4.818, 17.724], [-7.563, 2.217, 17.719], [-3.242, 2.219, 17.724], [-11.876, 2.217, 17.726], [-5.399, 4.827, 19.283], [-1.076, 4.82, 19.285], [-9.722, 4.818, 19.282], [-5.399, 2.219, 19.284], [-1.078, 2.218, 19.289], [-9.72, 2.216, 19.282], [-7.563, 3.521, 20.077], [-3.236, 3.523, 20.079], [-11.874, 3.515, 20.125], [-7.561, 0.908, 20.069], [-3.237, 0.91, 20.075], [-11.877, 0.903, 20.07]]}, "structure_relaxed_in_r2scan": {"lattice_angstrom": [[0.0, 5.226, 0.0], [-12.955, 0.0, 0.0], [4.32, -2.605, 37.031]], "species": ["Ru", "Ru", "Ru", "Ru", "Ru", "Ru", "Ru", "Ru", "Ru", "Ru", "Ru", "Ru", "Ru", "Ru", "Ru", "Ru", "Ru", "Ru", "Ru", "Ru", "Ru", "Ru", "Ru", "Ru", "Zn", "Zn", "O", "O", "O", "O", "Zn", "Zn", "Zn", "Zn", "O", "Zn", "O", "O", "O", "Zn", "O", "O", "Zn", "O", "Zn", "Zn", "O", "Zn", "O", "O", "O", "O", "Zn", "Zn", "Zn", "Zn", "Zn", "O", "Zn", "O", "Zn", "O", "Zn", "O", "Zn", "O", "Zn", "O", "Zn", "O", "Zn", "O", "Zn", "O", "Zn", "O", "Zn", "O", "Zn", "O", "Zn", "O", "Zn", "O", "Zn", "O", "Zn", "O", "Zn", "O", "Zn", "O", "Zn", "O", "Zn", "O", "Zn", "O", "Zn", "O", "Zn", "O", "Zn", "O", "Zn", "O", "Zn", "O", "Zn", "O", "Zn", "O", "Zn", "O", "Zn", "O", "Zn", "O", "Zn", "O", "Zn", "Zn", "Zn", "Zn", "O", "O", "O", "O", "Zn", "O", "Zn", "Zn", "O", "Zn", "O", "O", "Zn", "O", "O", "O", "Zn", "O", "Zn", "Zn", "Zn", "Zn", "O", "O", "O", "O", "Zn", "Zn", "Ru", "Ru", "Ru", "Ru", "Ru", "Ru", "Ru", "Ru", "Ru", "Ru", "Ru", "Ru", "Ru", "Ru", "Ru", "Ru", "Ru", "Ru", "Ru", "Ru", "Ru", "Ru", "Ru", "Ru", "Ru", "Ru", "Ru", "Ru", "Ru", "Ru", "Ru", "Ru", "Ru", "Ru", "Ru", "Ru", "Ru", "Ru", "Ru", "Ru", "Ru", "Ru", "Ru", "Ru", "Ru", "Ru", "Ru", "Ru"], "cartesian_positions_angstrom": [[-1.096, 3.518, -15.362], [-5.395, 3.519, -15.354], [-9.719, 3.523, -15.344], [-9.726, 0.911, -15.37], [-1.087, 0.907, -15.346], [-5.399, 0.908, -15.342], [-11.882, 2.223, -14.608], [-7.562, 2.223, -14.605], [-3.244, 2.219, -14.569], [-7.569, 4.831, -14.576], [-11.874, 4.829, -14.576], [-3.243, 4.812, -14.55], [-9.721, 2.198, -13.06], [-1.09, 4.8, -13.042], [-5.396, 4.8, -13.04], [-1.098, 2.232, -13.05], [-5.392, 2.235, -13.045], [-9.722, 4.842, -13.016], [-7.492, 0.92, -12.387], [-11.944, 0.919, -12.389], [-3.244, 0.885, -12.336], [-11.83, 3.509, -12.252], [-7.623, 3.51, -12.251], [-3.241, 3.463, -12.081], [-1.607, 0.06, -10.398], [-4.876, 0.06, -10.397], [-4.698, 3.3, -10.296], [-1.782, 3.3, -10.295], [-11.394, 3.24, -10.197], [-8.043, 3.242, -10.191], [-11.298, 5.223, -10.129], [-8.138, 5.225, -10.125], [-0.146, 2.617, -9.423], [-6.335, 2.618, -9.423], [-3.241, 0.636, -9.331], [-9.719, 2.594, -9.382], [-0.042, 0.644, -9.323], [-6.439, 0.645, -9.321], [-9.72, 0.632, -9.203], [-3.24, 2.585, -9.207], [-0.025, 3.232, -7.52], [-6.454, 3.232, -7.518], [-3.24, 5.217, -7.476], [-9.718, 3.224, -7.486], [-0.029, 5.21, -7.466], [-6.451, 5.21, -7.464], [-3.24, 3.251, -7.376], [-9.718, 5.192, -7.355], [-1.628, 0.631, -6.527], [-4.851, 0.631, -6.526], [-8.068, 0.624, -6.524], [-11.367, 0.624, -6.524], [-11.358, 2.606, -6.575], [-8.077, 2.606, -6.575], [-1.6, 2.606, -6.514], [-4.879, 2.606, -6.514], [-4.856, 0.004, -4.664], [-4.863, 3.253, -4.653], [-1.622, 0.004, -4.665], [-1.615, 3.253, -4.654], [-11.341, -0.004, -4.658], [-11.337, 3.24, -4.69], [-8.091, -0.004, -4.658], [-8.096, 3.24, -4.69], [-6.478, 2.62, -3.74], [-6.478, 0.64, -3.74], [-3.239, 2.62, -3.74], [-3.239, 0.64, -3.74], [0.0, 2.62, -3.74], [0.0, 0.64, -3.74], [-9.716, 2.62, -3.74], [-9.716, 0.64, -3.74], [-3.239, 0.008, -1.87], [-3.239, 3.253, -1.87], [0.0, 0.008, -1.87], [0.0, 3.253, -1.87], [-9.716, 0.008, -1.87], [-9.716, 3.253, -1.87], [-6.478, 0.008, -1.87], [-6.478, 3.253, -1.87], [-4.858, 2.62, -0.935], [-4.858, 0.64, -0.935], [-1.619, 2.62, -0.935], [-1.619, 0.64, -0.935], [-11.336, 2.62, -0.935], [-11.336, 0.64, -0.935], [-8.097, 2.62, -0.935], [-8.097, 0.64, -0.935], [-1.619, 0.008, 0.935], [-1.619, 3.253, 0.935], [-11.336, 0.008, 0.935], [-11.336, 3.253, 0.935], [-8.097, 0.008, 0.935], [-8.097, 3.253, 0.935], [-4.858, 0.008, 0.935], [-4.858, 3.253, 0.935], [-3.239, 2.62, 1.87], [-3.239, 0.64, 1.87], [0.0, 2.62, 1.87], [0.0, 0.64, 1.87], [-9.716, 2.62, 1.87], [-9.716, 0.64, 1.87], [-6.478, 2.62, 1.87], [-6.478, 0.64, 1.87], [0.0, 0.008, 3.74], [0.0, 3.253, 3.74], [-9.716, 0.008, 3.74], [-9.716, 3.253, 3.74], [-6.478, 0.008, 3.74], [-6.478, 3.253, 3.74], [-3.239, 0.008, 3.74], [-3.239, 3.253, 3.74], [-1.614, 2.609, 4.658], [-1.618, 0.628, 4.69], [-11.334, 2.618, 4.664], [-11.34, 0.641, 4.652], [-8.099, 2.618, 4.664], [-8.092, 0.641, 4.652], [-4.864, 2.61, 4.658], [-4.86, 0.629, 4.69], [-8.076, 5.223, 6.512], [-11.356, 5.222, 6.512], [-4.879, 5.223, 6.575], [-1.599, 5.222, 6.574], [-1.589, 3.241, 6.522], [-4.888, 3.241, 6.522], [-8.104, 3.248, 6.525], [-11.327, 3.248, 6.524], [-3.238, 2.585, 7.353], [-9.716, 0.644, 7.372], [-12.927, 2.602, 7.462], [-6.505, 2.603, 7.464], [-3.239, 0.616, 7.485], [-9.716, 2.609, 7.473], [-6.502, 0.625, 7.518], [-12.931, 0.624, 7.517], [-9.716, 5.205, 9.202], [-3.237, 3.252, 9.2], [-12.914, 3.264, 9.318], [-6.517, 3.265, 9.32], [-3.239, 5.214, 9.38], [-9.716, 3.256, 9.327], [-12.811, 5.237, 9.421], [-6.623, 5.239, 9.423], [-1.658, 2.617, 10.123], [-4.817, 2.621, 10.124], [-1.563, 0.634, 10.193], [-4.915, 0.638, 10.189], [-11.174, 0.695, 10.291], [-8.261, 0.696, 10.293], [-11.35, 2.681, 10.393], [-8.082, 2.682, 10.395], [-9.724, 0.86, 12.075], [-5.343, 0.908, 12.246], [-1.133, 0.908, 12.248], [-9.72, 3.508, 12.33], [-5.473, 3.543, 12.381], [-1.022, 3.544, 12.384], [-3.242, 2.239, 13.01], [-11.866, 4.854, 13.043], [-7.572, 4.859, 13.039], [-11.874, 2.199, 13.036], [-7.568, 2.198, 13.034], [-3.243, 4.821, 13.054], [-9.721, 2.209, 14.544], [-5.394, 2.229, 14.569], [-1.09, 2.228, 14.569], [-9.72, 4.843, 14.562], [-5.402, 4.846, 14.598], [-1.082, 4.847, 14.602], [-11.878, 3.531, 15.34], [-7.566, 3.531, 15.334], [-3.239, 3.535, 15.363], [-3.246, 0.92, 15.338], [-11.869, 0.915, 15.356], [-7.57, 0.916, 15.347], [-5.404, 0.918, 16.934], [-1.083, 0.916, 16.938], [-9.718, 0.91, 16.933], [-5.405, 3.531, 16.961], [-1.076, 3.528, 16.969], [-9.723, 3.521, 16.93], [-7.561, 4.834, 17.729], [-3.244, 4.839, 17.732], [-11.876, 4.833, 17.73], [-7.564, 2.219, 17.731], [-3.242, 2.225, 17.736], [-11.875, 2.217, 17.737], [-5.399, 4.838, 19.292], [-1.083, 4.834, 19.295], [-9.723, 4.832, 19.293], [-5.401, 2.225, 19.287], [-1.079, 2.219, 19.292], [-9.724, 2.216, 19.286], [-7.568, 3.527, 20.055], [-3.239, 3.531, 20.062], [-11.876, 3.521, 20.093], [-7.561, 0.916, 20.086], [-3.239, 0.918, 20.09], [-11.881, 0.909, 20.091]]}}, {"contact_face": "(0001)", "contact_strains_percent": [3.7, -3.4], "area_angstrom2": 50.8, "formula": "O48Ru64Zn48", "electron_barrier_eV": 0.32, "hole_barrier_eV": 2.18, "interface_energy_J_per_m2": 2.6, "k_mesh": [6, 4, 1], "largest_force_eV_per_angstrom": 0.093, "relaxation_settled": true, "thickest_mixed_layer_angstrom": 0.0, "contact_atoms": 64, "contact_atoms_over_3.6_angstrom_from_the_semiconductors": 48, "structure_from_the_learned_potential": {"lattice_angstrom": [[0.0, 5.226, 0.0], [-9.716, 0.0, 0.0], [4.749, -0.014, 39.836]], "species": ["Ru", "Ru", "Ru", "Ru", "Ru", "Ru", "Ru", "Ru", "Ru", "Ru", "Ru", "Ru", "Ru", "Ru", "Ru", "Ru", "O", "O", "O", "Zn", "Zn", "Zn", "Zn", "Zn", "Zn", "O", "O", "O", "O", "O", "O", "Zn", "Zn", "Zn", "O", "O", "O", "Zn", "Zn", "Zn", "Zn", "O", "Zn", "O", "Zn", "O", "Zn", "O", "Zn", "O", "Zn", "O", "Zn", "O", "Zn", "O", "Zn", "O", "Zn", "O", "Zn", "O", "Zn", "O", "Zn", "O", "Zn", "O", "Zn", "O", "Zn", "O", "Zn", "O", "Zn", "O", "Zn", "O", "Zn", "O", "Zn", "O", "Zn", "O", "Zn", "O", "Zn", "O", "Zn", "Zn", "Zn", "O", "O", "O", "Zn", "Zn", "Zn", "O", "O", "O", "O", "O", "O", "Zn", "Zn", "Zn", "Zn", "Zn", "Zn", "O", "O", "O", "Ru", "Ru", "Ru", "Ru", "Ru", "Ru", "Ru", "Ru", "Ru", "Ru", "Ru", "Ru", "Ru", "Ru", "Ru", "Ru", "Ru", "Ru", "Ru", "Ru", "Ru", "Ru", "Ru", "Ru", "Ru", "Ru", "Ru", "Ru", "Ru", "Ru", "Ru", "Ru", "Ru", "Ru", "Ru", "Ru", "Ru", "Ru", "Ru", "Ru", "Ru", "Ru", "Ru", "Ru", "Ru", "Ru", "Ru", "Ru"], "cartesian_positions_angstrom": [[-0.827, 0.189, -14.574], [-3.178, 1.549, -14.57], [-5.618, 2.816, -14.569], [-8.012, 1.537, -14.563], [-5.545, 0.21, -14.558], [-8.032, 4.144, -14.555], [-0.662, 2.82, -14.552], [-3.154, 4.109, -14.543], [-8.978, 0.264, -12.573], [-3.874, 0.247, -12.523], [-1.577, 1.505, -12.519], [-6.451, 4.156, -12.513], [-6.434, 1.465, -12.486], [-4.155, 2.855, -12.441], [-1.589, 4.02, -12.436], [-8.702, 2.857, -12.405], [-4.794, 3.245, -10.348], [-8.146, 3.209, -10.325], [-1.628, 3.342, -10.323], [-8.045, 5.244, -10.234], [-4.938, 0.043, -10.237], [-1.632, 0.122, -10.21], [-6.465, 2.61, -9.43], [-0.044, 2.621, -9.376], [-3.209, 2.633, -9.368], [-9.69, 0.642, -9.287], [-3.286, 0.653, -9.286], [-6.49, 0.634, -9.229], [-6.475, 3.223, -7.542], [-0.006, 3.233, -7.502], [-3.235, 3.238, -7.495], [-9.717, 5.21, -7.419], [-3.246, 5.214, -7.418], [-6.481, 5.193, -7.37], [-1.622, 0.63, -6.528], [-4.858, 0.628, -6.51], [-8.104, 0.627, -6.511], [-8.094, 2.606, -6.562], [-4.863, 2.607, -6.556], [-1.619, 2.61, -6.537], [-4.857, -0.003, -4.641], [-4.86, 3.243, -4.691], [-1.62, 0.003, -4.652], [-1.619, 3.249, -4.68], [-8.099, -0.004, -4.641], [-8.095, 3.242, -4.695], [-6.478, 2.62, -3.74], [-6.478, 0.64, -3.74], [-3.239, 2.62, -3.74], [-3.239, 0.64, -3.74], [0.0, 2.62, -3.74], [0.0, 0.64, -3.74], [-3.239, 0.008, -1.87], [-3.239, 3.253, -1.87], [0.0, 0.008, -1.87], [0.0, 3.253, -1.87], [-6.478, 0.008, -1.87], [-6.478, 3.253, -1.87], [-4.858, 2.62, -0.935], [-4.858, 0.64, -0.935], [-1.619, 2.62, -0.935], [-1.619, 0.64, -0.935], [-8.097, 2.62, -0.935], [-8.097, 0.64, -0.935], [-1.619, 0.008, 0.935], [-1.619, 3.253, 0.935], [-8.097, 0.008, 0.935], [-8.097, 3.253, 0.935], [-4.858, 0.008, 0.935], [-4.858, 3.253, 0.935], [-3.239, 2.62, 1.87], [-3.239, 0.64, 1.87], [0.0, 2.62, 1.87], [0.0, 0.64, 1.87], [-6.478, 2.62, 1.87], [-6.478, 0.64, 1.87], [0.0, 0.008, 3.74], [0.0, 3.253, 3.74], [-6.478, 0.008, 3.74], [-6.478, 3.253, 3.74], [-3.239, 0.008, 3.74], [-3.239, 3.253, 3.74], [-1.617, 2.61, 4.643], [-1.621, 0.63, 4.694], [-8.097, 2.618, 4.653], [-8.097, 0.637, 4.679], [-4.86, 2.611, 4.642], [-4.856, 0.631, 4.691], [-8.098, 5.228, 6.538], [-4.852, 5.224, 6.557], [-1.623, 5.223, 6.564], [-1.611, 3.244, 6.511], [-4.855, 3.246, 6.511], [-8.093, 3.247, 6.527], [-3.233, 2.587, 7.373], [-6.469, 2.608, 7.419], [-9.715, 2.604, 7.421], [-6.48, 0.631, 7.493], [-9.71, 0.627, 7.502], [-3.24, 0.616, 7.546], [-3.223, 3.256, 9.231], [-6.43, 3.274, 9.284], [-0.024, 3.266, 9.286], [-6.508, 0.03, 9.366], [-9.672, 5.245, 9.376], [-3.25, 5.233, 9.435], [-8.084, 2.745, 10.21], [-4.778, 2.666, 10.235], [-1.668, 2.645, 10.237], [-8.086, 0.742, 10.316], [-1.568, 0.608, 10.329], [-4.924, 0.641, 10.347], [-0.998, 0.233, 12.402], [-8.114, 1.396, 12.429], [-5.542, 0.232, 12.433], [-3.269, 4.064, 12.482], [-3.242, 1.535, 12.514], [-8.116, 4.107, 12.521], [-5.829, 2.848, 12.525], [-0.715, 2.868, 12.572], [-6.551, 1.483, 14.543], [-9.04, 0.194, 14.55], [-1.667, 1.518, 14.555], [-4.158, 2.81, 14.558], [-1.692, 4.136, 14.56], [-4.082, 0.191, 14.566], [-6.521, 4.149, 14.572], [-8.872, 2.79, 14.575], [-3.274, 4.114, 16.717], [-3.272, 1.509, 16.713], [-0.828, 2.819, 16.711], [-8.128, 4.125, 16.718], [-0.856, 0.204, 16.716], [-8.126, 1.491, 16.72], [-5.717, 2.81, 16.717], [-5.686, 0.205, 16.719], [-1.682, 4.12, 18.849], [-1.68, 1.51, 18.846], [-8.964, 2.811, 18.846], [-6.537, 4.12, 18.849], [-8.974, 0.198, 18.851], [-6.54, 1.505, 18.852], [-4.115, 2.812, 18.848], [-4.105, 0.2, 18.85], [-3.271, 4.122, 20.99], [-3.27, 1.506, 20.987], [-0.847, 2.812, 20.986], [-8.128, 4.117, 20.984], [-0.837, 0.199, 20.988], [-8.131, 1.507, 20.987], [-5.694, 2.81, 20.986], [-5.704, 0.197, 20.99], [-1.68, 4.121, 23.122], [-1.678, 1.501, 23.119], [-8.981, 2.817, 23.117], [-6.542, 4.104, 23.117], [-8.951, 0.197, 23.119], [-6.541, 1.511, 23.117], [-4.096, 2.817, 23.12], [-4.124, 0.205, 23.124]]}, "structure_relaxed_in_r2scan": {"lattice_angstrom": [[0.0, 5.226, 0.0], [-9.716, 0.0, 0.0], [4.726, -0.011, 39.805]], "species": ["Ru", "Ru", "Ru", "Ru", "Ru", "Ru", "Ru", "Ru", "Ru", "Ru", "Ru", "Ru", "Ru", "Ru", "Ru", "Ru", "O", "O", "O", "Zn", "Zn", "Zn", "Zn", "Zn", "Zn", "O", "O", "O", "O", "O", "O", "Zn", "Zn", "Zn", "O", "O", "O", "Zn", "Zn", "Zn", "Zn", "O", "Zn", "O", "Zn", "O", "Zn", "O", "Zn", "O", "Zn", "O", "Zn", "O", "Zn", "O", "Zn", "O", "Zn", "O", "Zn", "O", "Zn", "O", "Zn", "O", "Zn", "O", "Zn", "O", "Zn", "O", "Zn", "O", "Zn", "O", "Zn", "O", "Zn", "O", "Zn", "O", "Zn", "O", "Zn", "O", "Zn", "O", "Zn", "Zn", "Zn", "O", "O", "O", "Zn", "Zn", "Zn", "O", "O", "O", "O", "O", "O", "Zn", "Zn", "Zn", "Zn", "Zn", "Zn", "O", "O", "O", "Ru", "Ru", "Ru", "Ru", "Ru", "Ru", "Ru", "Ru", "Ru", "Ru", "Ru", "Ru", "Ru", "Ru", "Ru", "Ru", "Ru", "Ru", "Ru", "Ru", "Ru", "Ru", "Ru", "Ru", "Ru", "Ru", "Ru", "Ru", "Ru", "Ru", "Ru", "Ru", "Ru", "Ru", "Ru", "Ru", "Ru", "Ru", "Ru", "Ru", "Ru", "Ru", "Ru", "Ru", "Ru", "Ru", "Ru", "Ru"], "cartesian_positions_angstrom": [[-0.819, 0.203, -14.584], [-3.183, 1.543, -14.574], [-5.617, 2.817, -14.578], [-8.027, 1.519, -14.554], [-5.547, 0.214, -14.536], [-8.035, 4.138, -14.558], [-0.672, 2.828, -14.572], [-3.167, 4.115, -14.555], [-8.978, 0.248, -12.588], [-3.855, 0.248, -12.533], [-1.573, 1.502, -12.545], [-6.455, 4.141, -12.526], [-6.445, 1.471, -12.501], [-4.177, 2.864, -12.444], [-1.589, 4.032, -12.458], [-8.697, 2.854, -12.416], [-4.819, 3.262, -10.327], [-8.126, 3.23, -10.32], [-1.62, 3.356, -10.328], [-8.042, 5.272, -10.258], [-4.925, 0.063, -10.247], [-1.637, 0.143, -10.231], [-6.467, 2.613, -9.419], [-0.031, 2.634, -9.395], [-3.213, 2.649, -9.391], [-9.695, 0.656, -9.286], [-3.28, 0.673, -9.272], [-6.485, 0.643, -9.225], [-6.476, 3.23, -7.52], [-0.005, 3.24, -7.496], [-3.234, 3.245, -7.49], [-9.716, 5.218, -7.445], [-3.244, 5.222, -7.436], [-6.48, 5.203, -7.391], [-1.62, 0.634, -6.521], [-4.857, 0.632, -6.502], [-8.105, 0.63, -6.505], [-8.097, 2.606, -6.569], [-4.858, 2.608, -6.565], [-1.618, 2.612, -6.551], [-4.856, -0.005, -4.651], [-4.859, 3.242, -4.682], [-1.619, 0.001, -4.664], [-1.619, 3.247, -4.674], [-8.099, -0.005, -4.653], [-8.096, 3.241, -4.685], [-6.478, 2.62, -3.74], [-6.478, 0.64, -3.74], [-3.239, 2.62, -3.74], [-3.239, 0.64, -3.74], [0.0, 2.62, -3.74], [0.0, 0.64, -3.74], [-3.239, 0.008, -1.87], [-3.239, 3.253, -1.87], [0.0, 0.008, -1.87], [0.0, 3.253, -1.87], [-6.478, 0.008, -1.87], [-6.478, 3.253, -1.87], [-4.858, 2.62, -0.935], [-4.858, 0.64, -0.935], [-1.619, 2.62, -0.935], [-1.619, 0.64, -0.935], [-8.097, 2.62, -0.935], [-8.097, 0.64, -0.935], [-1.619, 0.008, 0.935], [-1.619, 3.253, 0.935], [-8.097, 0.008, 0.935], [-8.097, 3.253, 0.935], [-4.858, 0.008, 0.935], [-4.858, 3.253, 0.935], [-3.239, 2.62, 1.87], [-3.239, 0.64, 1.87], [0.0, 2.62, 1.87], [0.0, 0.64, 1.87], [-6.478, 2.62, 1.87], [-6.478, 0.64, 1.87], [0.0, 0.008, 3.74], [0.0, 3.253, 3.74], [-6.478, 0.008, 3.74], [-6.478, 3.253, 3.74], [-3.239, 0.008, 3.74], [-3.239, 3.253, 3.74], [-1.617, 2.609, 4.655], [-1.62, 0.629, 4.686], [-8.097, 2.615, 4.666], [-8.097, 0.635, 4.674], [-4.86, 2.609, 4.653], [-4.857, 0.63, 4.683], [-8.097, 5.229, 6.553], [-4.858, 5.224, 6.567], [-1.618, 5.223, 6.571], [-1.61, 3.246, 6.507], [-4.858, 3.248, 6.504], [-8.096, 3.25, 6.522], [-3.235, 2.595, 7.394], [-6.472, 2.613, 7.439], [-9.716, 2.611, 7.449], [-6.481, 0.636, 7.491], [-9.711, 0.632, 7.499], [-3.239, 0.621, 7.522], [-3.228, 3.26, 9.23], [-6.435, 3.29, 9.275], [-0.021, 3.276, 9.29], [-6.5, 0.041, 9.394], [-9.683, 5.254, 9.398], [-3.246, 5.231, 9.422], [-8.078, 2.76, 10.235], [-4.79, 2.68, 10.249], [-1.672, 2.667, 10.267], [-8.092, 0.751, 10.328], [-1.588, 0.622, 10.329], [-4.895, 0.653, 10.332], [-1.003, 0.232, 12.422], [-8.112, 1.41, 12.462], [-5.522, 0.241, 12.451], [-3.255, 4.072, 12.508], [-3.245, 1.517, 12.533], [-8.125, 4.102, 12.556], [-5.844, 2.851, 12.541], [-0.72, 2.85, 12.594], [-6.531, 1.491, 14.563], [-9.026, 0.206, 14.579], [-1.662, 1.514, 14.565], [-4.15, 2.816, 14.544], [-1.67, 4.121, 14.562], [-4.081, 0.194, 14.587], [-6.513, 4.145, 14.583], [-8.88, 2.805, 14.594], [-3.274, 4.12, 16.707], [-3.279, 1.508, 16.701], [-0.848, 2.813, 16.696], [-8.142, 4.132, 16.7], [-0.863, 0.198, 16.709], [-8.127, 1.496, 16.711], [-5.722, 2.808, 16.704], [-5.693, 0.203, 16.713], [-1.676, 4.12, 18.842], [-1.679, 1.506, 18.839], [-8.96, 2.811, 18.836], [-6.532, 4.119, 18.846], [-8.974, 0.199, 18.839], [-6.531, 1.507, 18.846], [-4.113, 2.814, 18.831], [-4.101, 0.2, 18.844], [-3.289, 4.119, 20.976], [-3.292, 1.507, 20.973], [-0.867, 2.812, 20.971], [-8.153, 4.12, 20.969], [-0.855, 0.201, 20.984], [-8.152, 1.506, 20.968], [-5.71, 2.811, 20.976], [-5.724, 0.198, 20.979], [-1.69, 4.121, 23.113], [-1.694, 1.507, 23.108], [-8.992, 2.815, 23.102], [-6.558, 4.108, 23.104], [-8.963, 0.195, 23.11], [-6.544, 1.519, 23.115], [-4.106, 2.81, 23.104], [-4.122, 0.2, 23.119]]}}, {"contact_face": "(10-11)", "contact_strains_percent": [-0.1, -3.4], "area_angstrom2": 50.8, "formula": "O48Ru56Zn48", "electron_barrier_eV": 0.22, "hole_barrier_eV": 2.27, "interface_energy_J_per_m2": 2.87, "rough_electron_barriers_at_the_semiconductors_upper_and_lower_faces_from_the_field_in_its_middle_eV": [0.11, 0.34], "k_mesh": [6, 4, 1], "largest_force_eV_per_angstrom": 0.113, "relaxation_settled": true, "thickest_mixed_layer_angstrom": 0.0, "contact_atoms": 56, "contact_atoms_over_3.6_angstrom_from_the_semiconductors": 40, "structure_from_the_learned_potential": {"lattice_angstrom": [[0.0, 5.226, 0.0], [-9.716, 0.0, 0.0], [1.946, -0.633, 37.371]], "species": ["Ru", "Ru", "Ru", "Ru", "Ru", "Ru", "Ru", "Ru", "Ru", "Ru", "Ru", "Ru", "Ru", "Ru", "Ru", "Ru", "O", "Zn", "O", "O", "Zn", "Zn", "Zn", "Zn", "Zn", "O", "O", "O", "O", "O", "O", "Zn", "Zn", "Zn", "O", "O", "O", "Zn", "Zn", "Zn", "Zn", "O", "Zn", "O", "Zn", "O", "Zn", "O", "Zn", "O", "Zn", "O", "Zn", "O", "Zn", "O", "Zn", "O", "Zn", "O", "Zn", "O", "Zn", "O", "Zn", "O", "Zn", "O", "Zn", "O", "Zn", "O", "Zn", "O", "Zn", "O", "Zn", "O", "Zn", "O", "Zn", "O", "Zn", "O", "Zn", "O", "Zn", "O", "Zn", "Zn", "O", "O", "O", "Zn", "Zn", "Zn", "Zn", "O", "O", "O", "O", "O", "O", "Zn", "Zn", "Zn", "Zn", "Zn", "O", "Zn", "O", "O", "Ru", "Ru", "Ru", "Ru", "Ru", "Ru", "Ru", "Ru", "Ru", "Ru", "Ru", "Ru", "Ru", "Ru", "Ru", "Ru", "Ru", "Ru", "Ru", "Ru", "Ru", "Ru", "Ru", "Ru", "Ru", "Ru", "Ru", "Ru", "Ru", "Ru", "Ru", "Ru", "Ru", "Ru", "Ru", "Ru", "Ru", "Ru", "Ru", "Ru"], "cartesian_positions_angstrom": [[-7.057, 5.101, -14.736], [-2.138, 1.187, -14.704], [-2.146, 3.803, -14.69], [-6.995, 2.513, -14.673], [-4.776, 1.199, -14.387], [-4.77, 3.809, -14.384], [-9.59, 2.523, -14.373], [-9.614, 5.079, -14.326], [-3.191, 2.472, -12.707], [-8.058, 1.198, -12.708], [-3.266, 5.123, -12.655], [-8.075, 3.735, -12.51], [-5.898, 5.12, -12.475], [-0.962, 1.175, -12.436], [-1.024, 3.763, -12.328], [-5.649, 2.506, -12.236], [-8.103, 3.324, -10.354], [-8.074, 0.097, -10.306], [-4.943, 3.175, -10.305], [-1.567, 3.317, -10.259], [-4.793, 5.245, -10.226], [-1.649, 0.082, -10.195], [-3.246, 2.629, -9.427], [-9.672, 2.645, -9.374], [-6.554, 2.594, -9.341], [-9.692, 0.671, -9.305], [-6.455, 0.613, -9.286], [-3.247, 0.652, -9.244], [-3.244, 3.231, -7.534], [-9.708, 3.245, -7.494], [-6.492, 3.225, -7.486], [-9.707, 5.222, -7.437], [-6.481, 5.202, -7.418], [-3.239, 5.202, -7.382], [-1.609, 0.632, -6.525], [-8.096, 0.629, -6.521], [-4.864, 0.624, -6.514], [-1.623, 2.614, -6.562], [-4.855, 2.603, -6.556], [-8.107, 2.606, -6.526], [-4.86, -0.004, -4.644], [-4.857, 3.242, -4.691], [-1.617, 0.001, -4.651], [-1.621, 3.245, -4.693], [-8.097, 0.003, -4.649], [-8.097, 3.25, -4.673], [-6.478, 2.62, -3.74], [-6.478, 0.64, -3.74], [-3.239, 2.62, -3.74], [-3.239, 0.64, -3.74], [0.0, 2.62, -3.74], [0.0, 0.64, -3.74], [-3.239, 0.008, -1.87], [-3.239, 3.253, -1.87], [0.0, 0.008, -1.87], [0.0, 3.253, -1.87], [-6.478, 0.008, -1.87], [-6.478, 3.253, -1.87], [-4.858, 2.62, -0.935], [-4.858, 0.64, -0.935], [-1.619, 2.62, -0.935], [-1.619, 0.64, -0.935], [-8.097, 2.62, -0.935], [-8.097, 0.64, -0.935], [-1.619, 0.008, 0.935], [-1.619, 3.253, 0.935], [-8.097, 0.008, 0.935], [-8.097, 3.253, 0.935], [-4.858, 0.008, 0.935], [-4.858, 3.253, 0.935], [-3.239, 2.62, 1.87], [-3.239, 0.64, 1.87], [0.0, 2.62, 1.87], [0.0, 0.64, 1.87], [-6.478, 2.62, 1.87], [-6.478, 0.64, 1.87], [0.0, 0.008, 3.74], [0.0, 3.253, 3.74], [-6.478, 0.008, 3.74], [-6.478, 3.253, 3.74], [-3.239, 0.008, 3.74], [-3.239, 3.253, 3.74], [-1.617, 2.612, 4.64], [-1.621, 0.635, 4.676], [-8.098, 2.612, 4.648], [-8.094, 0.63, 4.705], [-4.857, 2.611, 4.641], [-4.862, 0.631, 4.695], [-1.628, 5.216, 6.528], [-4.887, 5.225, 6.559], [-4.851, 3.247, 6.51], [-1.6, 3.24, 6.509], [-8.095, 3.248, 6.52], [-8.087, 5.229, 6.578], [-6.471, 2.606, 7.39], [-3.223, 2.598, 7.387], [-9.709, 2.591, 7.418], [-3.25, 0.621, 7.486], [-0.02, 0.614, 7.497], [-6.475, 0.635, 7.582], [-6.443, 3.313, 9.236], [-3.171, 3.247, 9.241], [-9.679, 3.232, 9.293], [-3.22, 5.232, 9.338], [-0.074, 5.201, 9.356], [-6.482, 0.076, 9.495], [-4.84, 2.839, 10.186], [-8.002, 2.692, 10.233], [-8.206, 0.673, 10.291], [-1.562, 2.636, 10.285], [-1.67, 0.629, 10.348], [-4.765, 0.61, 10.475], [-9.109, 0.567, 12.289], [-4.389, 4.492, 12.275], [-4.326, 1.788, 12.368], [-9.275, 3.192, 12.379], [-2.009, 0.539, 12.483], [-6.956, 4.447, 12.629], [-6.934, 1.891, 12.653], [-2.154, 3.178, 12.7], [-5.391, 3.164, 14.313], [-0.573, 1.847, 14.32], [-0.581, 4.508, 14.334], [-5.428, 0.544, 14.363], [-8.028, 0.553, 14.646], [-8.04, 3.17, 14.65], [-3.174, 4.499, 14.653], [-3.162, 1.843, 14.673], [-1.696, 0.555, 16.443], [-1.694, 3.175, 16.427], [-6.553, 1.857, 16.425], [-6.556, 4.472, 16.432], [-4.304, 0.552, 16.765], [-4.298, 3.167, 16.742], [-9.162, 1.864, 16.746], [-9.16, 4.477, 16.75], [-2.814, 1.863, 18.497], [-2.814, 4.474, 18.501], [-7.677, 3.168, 18.494], [-7.674, 0.556, 18.492], [-5.423, 1.862, 18.832], [-5.42, 4.473, 18.831], [-0.557, 3.169, 18.833], [-0.558, 0.557, 18.839], [-3.932, 3.167, 20.574], [-3.935, 0.558, 20.581], [-8.783, 4.474, 20.582], [-8.796, 1.864, 20.586], [-6.54, 3.164, 20.892], [-6.54, 0.569, 20.896], [-1.68, 4.472, 20.909], [-1.682, 1.862, 20.892]]}, "structure_relaxed_in_r2scan": {"lattice_angstrom": [[0.0, 5.226, 0.0], [-9.716, 0.0, 0.0], [1.874, -0.638, 37.364]], "species": ["Ru", "Ru", "Ru", "Ru", "Ru", "Ru", "Ru", "Ru", "Ru", "Ru", "Ru", "Ru", "Ru", "Ru", "Ru", "Ru", "O", "Zn", "O", "O", "Zn", "Zn", "Zn", "Zn", "Zn", "O", "O", "O", "O", "O", "O", "Zn", "Zn", "Zn", "O", "O", "O", "Zn", "Zn", "Zn", "Zn", "O", "Zn", "O", "Zn", "O", "Zn", "O", "Zn", "O", "Zn", "O", "Zn", "O", "Zn", "O", "Zn", "O", "Zn", "O", "Zn", "O", "Zn", "O", "Zn", "O", "Zn", "O", "Zn", "O", "Zn", "O", "Zn", "O", "Zn", "O", "Zn", "O", "Zn", "O", "Zn", "O", "Zn", "O", "Zn", "O", "Zn", "O", "Zn", "Zn", "O", "O", "O", "Zn", "Zn", "Zn", "Zn", "O", "O", "O", "O", "O", "O", "Zn", "Zn", "Zn", "Zn", "Zn", "O", "Zn", "O", "O", "Ru", "Ru", "Ru", "Ru", "Ru", "Ru", "Ru", "Ru", "Ru", "Ru", "Ru", "Ru", "Ru", "Ru", "Ru", "Ru", "Ru", "Ru", "Ru", "Ru", "Ru", "Ru", "Ru", "Ru", "Ru", "Ru", "Ru", "Ru", "Ru", "Ru", "Ru", "Ru", "Ru", "Ru", "Ru", "Ru", "Ru", "Ru", "Ru", "Ru"], "cartesian_positions_angstrom": [[-7.021, 5.109, -14.761], [-2.117, 1.191, -14.715], [-2.13, 3.805, -14.68], [-6.972, 2.507, -14.692], [-4.751, 1.188, -14.37], [-4.744, 3.807, -14.374], [-9.563, 2.522, -14.358], [-9.593, 5.078, -14.341], [-3.202, 2.492, -12.715], [-8.072, 1.184, -12.725], [-3.278, 5.127, -12.665], [-8.078, 3.726, -12.525], [-5.928, 5.109, -12.479], [-0.979, 1.177, -12.465], [-1.02, 3.76, -12.327], [-5.66, 2.51, -12.203], [-8.099, 3.338, -10.343], [-8.077, 0.112, -10.322], [-4.947, 3.186, -10.302], [-1.594, 3.336, -10.265], [-4.789, 5.276, -10.254], [-1.676, 0.105, -10.225], [-3.253, 2.647, -9.423], [-9.683, 2.652, -9.405], [-6.56, 2.603, -9.34], [-9.706, 0.68, -9.312], [-6.455, 0.626, -9.274], [-3.255, 0.675, -9.223], [-3.248, 3.242, -7.516], [-9.714, 3.252, -7.5], [-6.496, 3.233, -7.47], [-9.712, 5.23, -7.469], [-6.484, 5.211, -7.436], [-3.243, 5.214, -7.394], [-1.608, 0.639, -6.52], [-8.104, 0.634, -6.518], [-4.869, 0.63, -6.503], [-1.622, 2.618, -6.574], [-4.86, 2.606, -6.561], [-8.117, 2.611, -6.538], [-4.86, -0.006, -4.652], [-4.857, 3.242, -4.679], [-1.616, -0.0, -4.664], [-1.621, 3.244, -4.686], [-8.098, 0.002, -4.663], [-8.098, 3.248, -4.665], [-6.478, 2.62, -3.74], [-6.478, 0.64, -3.74], [-3.239, 2.62, -3.74], [-3.239, 0.64, -3.74], [0.0, 2.62, -3.74], [0.0, 0.64, -3.74], [-3.239, 0.008, -1.87], [-3.239, 3.253, -1.87], [0.0, 0.008, -1.87], [0.0, 3.253, -1.87], [-6.478, 0.008, -1.87], [-6.478, 3.253, -1.87], [-4.858, 2.62, -0.935], [-4.858, 0.64, -0.935], [-1.619, 2.62, -0.935], [-1.619, 0.64, -0.935], [-8.097, 2.62, -0.935], [-8.097, 0.64, -0.935], [-1.619, 0.008, 0.935], [-1.619, 3.253, 0.935], [-8.097, 0.008, 0.935], [-8.097, 3.253, 0.935], [-4.858, 0.008, 0.935], [-4.858, 3.253, 0.935], [-3.239, 2.62, 1.87], [-3.239, 0.64, 1.87], [0.0, 2.62, 1.87], [0.0, 0.64, 1.87], [-6.478, 2.62, 1.87], [-6.478, 0.64, 1.87], [0.0, 0.008, 3.74], [0.0, 3.253, 3.74], [-6.478, 0.008, 3.74], [-6.478, 3.253, 3.74], [-3.239, 0.008, 3.74], [-3.239, 3.253, 3.74], [-1.618, 2.609, 4.648], [-1.621, 0.632, 4.668], [-8.098, 2.611, 4.659], [-8.093, 0.629, 4.698], [-4.858, 2.61, 4.651], [-4.862, 0.63, 4.687], [-1.62, 5.216, 6.537], [-4.874, 5.226, 6.569], [-4.849, 3.25, 6.505], [-1.596, 3.243, 6.499], [-8.089, 3.251, 6.515], [-8.079, 5.23, 6.588], [-6.469, 2.611, 7.411], [-3.219, 2.601, 7.401], [-9.707, 2.595, 7.435], [-3.241, 0.625, 7.48], [-0.012, 0.62, 7.486], [-6.464, 0.639, 7.572], [-6.443, 3.318, 9.238], [-3.167, 3.26, 9.227], [-9.673, 3.243, 9.277], [-3.185, 5.24, 9.357], [-0.052, 5.208, 9.365], [-6.46, 0.078, 9.498], [-4.828, 2.87, 10.194], [-8.008, 2.706, 10.259], [-8.165, 0.674, 10.28], [-1.556, 2.658, 10.299], [-1.64, 0.651, 10.348], [-4.739, 0.59, 10.497], [-9.106, 0.571, 12.253], [-4.361, 4.495, 12.273], [-4.316, 1.788, 12.361], [-9.228, 3.19, 12.42], [-1.99, 0.544, 12.519], [-6.949, 4.459, 12.651], [-6.921, 1.878, 12.68], [-2.128, 3.173, 12.714], [-5.407, 3.168, 14.306], [-0.579, 1.844, 14.322], [-0.592, 4.512, 14.331], [-5.416, 0.545, 14.352], [-8.028, 0.558, 14.639], [-8.054, 3.174, 14.666], [-3.179, 4.488, 14.67], [-3.168, 1.851, 14.684], [-1.695, 0.557, 16.456], [-1.709, 3.173, 16.421], [-6.562, 1.861, 16.415], [-6.569, 4.476, 16.428], [-4.322, 0.554, 16.76], [-4.32, 3.168, 16.747], [-9.17, 1.863, 16.75], [-9.172, 4.478, 16.758], [-2.832, 1.864, 18.483], [-2.833, 4.475, 18.488], [-7.7, 3.17, 18.476], [-7.698, 0.556, 18.487], [-5.45, 1.865, 18.834], [-5.45, 4.474, 18.839], [-0.586, 3.167, 18.838], [-0.582, 0.557, 18.856], [-3.969, 3.163, 20.57], [-3.973, 0.562, 20.569], [-8.819, 4.472, 20.574], [-8.828, 1.865, 20.582], [-6.586, 3.169, 20.881], [-6.582, 0.568, 20.894], [-1.724, 4.475, 20.909], [-1.727, 1.862, 20.893]]}}, {"contact_face": "(10-11)", "contact_strains_percent": [1.3, -4.7], "area_angstrom2": 50.8, "formula": "O48Ru56Zn48", "electron_barrier_eV": 0.16, "hole_barrier_eV": 2.34, "interface_energy_J_per_m2": 2.78, "k_mesh": [4, 4, 1], "largest_force_eV_per_angstrom": 0.056, "relaxation_settled": true, "thickest_mixed_layer_angstrom": 0.0, "contact_atoms": 56, "contact_atoms_over_3.6_angstrom_from_the_semiconductors": 40, "structure_from_the_learned_potential": {"lattice_angstrom": [[3.239, 5.226, 0.0], [-6.478, 5.226, 0.0], [2.291, -1.96, 37.44]], "species": ["Ru", "Ru", "Ru", "Ru", "Ru", "Ru", "Ru", "Ru", "Ru", "Ru", "Ru", "Ru", "Ru", "Ru", "Ru", "Ru", "Zn", "O", "Zn", "O", "O", "Zn", "Zn", "Zn", "O", "Zn", "O", "O", "O", "Zn", "O", "O", "Zn", "Zn", "O", "O", "O", "Zn", "Zn", "Zn", "Zn", "O", "Zn", "O", "Zn", "O", "Zn", "O", "Zn", "O", "Zn", "O", "Zn", "O", "Zn", "O", "Zn", "O", "Zn", "O", "Zn", "O", "Zn", "O", "Zn", "O", "Zn", "O", "Zn", "O", "Zn", "O", "Zn", "O", "Zn", "O", "Zn", "O", "Zn", "O", "Zn", "O", "Zn", "O", "Zn", "O", "Zn", "O", "Zn", "Zn", "Zn", "O", "O", "O", "Zn", "Zn", "Zn", "O", "O", "O", "O", "O", "O", "Zn", "Zn", "Zn", "Zn", "O", "O", "Zn", "Zn", "O", "Ru", "Ru", "Ru", "Ru", "Ru", "Ru", "Ru", "Ru", "Ru", "Ru", "Ru", "Ru", "Ru", "Ru", "Ru", "Ru", "Ru", "Ru", "Ru", "Ru", "Ru", "Ru", "Ru", "Ru", "Ru", "Ru", "Ru", "Ru", "Ru", "Ru", "Ru", "Ru", "Ru", "Ru", "Ru", "Ru", "Ru", "Ru", "Ru", "Ru"], "cartesian_positions_angstrom": [[0.456, 5.472, -14.753], [-0.37, 8.111, -14.699], [1.272, 2.86, -14.698], [-4.401, 5.454, -14.675], [-1.157, 2.202, -14.4], [-1.954, 4.767, -14.358], [-3.541, 9.956, -14.33], [-2.765, 7.416, -14.321], [-0.077, 3.917, -12.712], [-0.872, 6.493, -12.694], [0.686, 1.264, -12.662], [-1.677, 9.033, -12.507], [1.552, 5.83, -12.461], [-3.295, 5.828, -12.361], [-4.165, 8.422, -12.27], [-2.385, 3.161, -12.25], [-1.582, 5.262, -10.386], [-1.637, 8.614, -10.335], [-4.877, 5.394, -10.281], [-1.7, 3.253, -10.253], [1.702, 3.235, -10.221], [1.619, 5.194, -10.028], [-0.024, 2.627, -9.42], [-0.095, 7.837, -9.368], [-3.192, 5.865, -9.333], [-3.137, 7.83, -9.338], [-0.05, 5.853, -9.272], [0.014, 0.666, -9.25], [-0.002, 3.23, -7.527], [-3.232, 5.203, -7.459], [-3.257, 3.225, -7.498], [-3.222, 8.466, -7.477], [-0.025, 5.202, -7.396], [-3.219, 10.438, -7.382], [1.613, 5.848, -6.528], [-4.832, 5.86, -6.526], [-1.638, 5.85, -6.514], [-1.622, 2.606, -6.562], [-4.862, 7.84, -6.558], [-1.617, 7.827, -6.516], [-1.622, 5.218, -4.643], [-1.618, 3.238, -4.695], [-4.855, 5.234, -4.651], [-1.619, 8.48, -4.67], [1.619, 5.226, -4.648], [1.618, 3.245, -4.69], [-3.239, 2.62, -3.74], [0.0, 5.866, -3.74], [-3.239, 7.846, -3.74], [-3.239, 5.866, -3.74], [0.0, 2.62, -3.74], [0.0, 0.64, -3.74], [0.0, 5.233, -1.87], [0.0, 3.253, -1.87], [-3.239, 5.233, -1.87], [-3.239, 3.253, -1.87], [0.0, 0.008, -1.87], [-3.239, 8.479, -1.87], [-1.619, 2.62, -0.935], [1.619, 5.866, -0.935], [-1.619, 7.846, -0.935], [-1.619, 5.866, -0.935], [1.619, 2.62, -0.935], [-4.858, 5.866, -0.935], [1.619, 5.233, 0.935], [1.619, 3.253, 0.935], [-1.619, 5.233, 0.935], [-1.619, 3.253, 0.935], [-4.858, 5.233, 0.935], [-1.619, 8.479, 0.935], [0.0, 2.62, 1.87], [0.0, 0.64, 1.87], [-3.239, 2.62, 1.87], [0.0, 5.866, 1.87], [-3.239, 7.846, 1.87], [-3.239, 5.866, 1.87], [0.0, 0.008, 3.74], [-3.239, 8.479, 3.74], [0.0, 5.233, 3.74], [0.0, 3.253, 3.74], [-3.239, 5.233, 3.74], [-3.239, 3.253, 3.74], [1.619, 2.622, 4.65], [-4.859, 5.868, 4.668], [-1.618, 2.616, 4.654], [1.616, 5.86, 4.692], [-1.62, 7.833, 4.644], [-1.617, 5.853, 4.693], [-4.863, 5.219, 6.516], [-1.607, 5.218, 6.559], [1.606, 5.24, 6.564], [1.626, 3.261, 6.515], [-1.622, 8.466, 6.517], [-1.62, 3.236, 6.534], [-0.01, 7.805, 7.409], [-3.243, 7.826, 7.41], [0.017, 2.625, 7.427], [-3.251, 5.852, 7.467], [0.012, 0.642, 7.478], [-0.006, 5.834, 7.56], [-3.257, 3.26, 9.272], [-3.26, 8.487, 9.28], [0.046, 3.273, 9.298], [-3.27, 5.235, 9.324], [-6.436, 5.23, 9.329], [-0.022, 5.241, 9.475], [-1.622, 2.654, 10.141], [1.689, 5.913, 10.255], [-1.715, 5.945, 10.267], [-1.634, 7.973, 10.27], [-4.827, 7.862, 10.316], [-4.846, 5.838, 10.339], [-0.872, 1.049, 12.247], [-2.34, 6.241, 12.3], [-3.22, 8.869, 12.351], [-1.584, 3.704, 12.464], [-4.823, 5.61, 12.501], [-0.714, 8.208, 12.711], [0.825, 2.98, 12.732], [0.069, 5.57, 12.739], [-3.745, 7.283, 14.315], [-2.984, 4.756, 14.371], [1.913, 4.706, 14.382], [-2.097, 2.074, 14.395], [-2.119, 9.243, 14.691], [0.343, 1.358, 14.692], [-1.293, 6.614, 14.708], [-0.501, 4.027, 14.788], [1.306, 3.095, 16.463], [0.494, 5.716, 16.489], [-3.554, 3.095, 16.455], [-4.367, 5.708, 16.471], [-1.094, 2.394, 16.831], [-1.917, 5.017, 16.825], [-2.718, 7.626, 16.806], [2.949, 5.012, 16.825], [-0.098, 4.105, 18.548], [-0.915, 6.721, 18.544], [-4.958, 4.106, 18.545], [0.709, 1.496, 18.547], [-2.5, 3.407, 18.906], [-3.312, 6.024, 18.914], [-4.12, 8.634, 18.904], [1.543, 6.024, 18.913], [-1.506, 5.116, 20.642], [-2.307, 7.73, 20.639], [-3.126, 10.349, 20.62], [-0.697, 2.508, 20.638], [-3.907, 4.422, 20.997], [-4.715, 7.032, 20.972], [0.948, 4.422, 20.986], [0.139, 7.035, 20.984]]}, "structure_relaxed_in_r2scan": {"lattice_angstrom": [[3.239, 5.226, 0.0], [-6.478, 5.226, 0.0], [2.17, -1.97, 37.447]], "species": ["Ru", "Ru", "Ru", "Ru", "Ru", "Ru", "Ru", "Ru", "Ru", "Ru", "Ru", "Ru", "Ru", "Ru", "Ru", "Ru", "Zn", "O", "Zn", "O", "O", "Zn", "Zn", "Zn", "O", "Zn", "O", "O", "O", "Zn", "O", "O", "Zn", "Zn", "O", "O", "O", "Zn", "Zn", "Zn", "Zn", "O", "Zn", "O", "Zn", "O", "Zn", "O", "Zn", "O", "Zn", "O", "Zn", "O", "Zn", "O", "Zn", "O", "Zn", "O", "Zn", "O", "Zn", "O", "Zn", "O", "Zn", "O", "Zn", "O", "Zn", "O", "Zn", "O", "Zn", "O", "Zn", "O", "Zn", "O", "Zn", "O", "Zn", "O", "Zn", "O", "Zn", "O", "Zn", "Zn", "Zn", "O", "O", "O", "Zn", "Zn", "Zn", "O", "O", "O", "O", "O", "O", "Zn", "Zn", "Zn", "Zn", "O", "O", "Zn", "Zn", "O", "Ru", "Ru", "Ru", "Ru", "Ru", "Ru", "Ru", "Ru", "Ru", "Ru", "Ru", "Ru", "Ru", "Ru", "Ru", "Ru", "Ru", "Ru", "Ru", "Ru", "Ru", "Ru", "Ru", "Ru", "Ru", "Ru", "Ru", "Ru", "Ru", "Ru", "Ru", "Ru", "Ru", "Ru", "Ru", "Ru", "Ru", "Ru", "Ru", "Ru"], "cartesian_positions_angstrom": [[0.497, 5.469, -14.769], [-0.329, 8.102, -14.736], [1.32, 2.853, -14.691], [-4.351, 5.452, -14.725], [-1.117, 2.193, -14.412], [-1.906, 4.751, -14.368], [-3.494, 9.951, -14.337], [-2.726, 7.409, -14.306], [-0.085, 3.889, -12.73], [-0.868, 6.486, -12.711], [0.717, 1.251, -12.69], [-1.676, 9.01, -12.525], [1.548, 5.812, -12.488], [-3.313, 5.782, -12.405], [-4.157, 8.433, -12.269], [-2.406, 3.139, -12.244], [-1.616, 5.327, -10.386], [-1.636, 8.656, -10.33], [-4.885, 5.439, -10.292], [-1.708, 3.3, -10.266], [1.676, 3.24, -10.234], [1.585, 5.203, -10.04], [-0.049, 2.642, -9.426], [-0.097, 7.866, -9.373], [-3.21, 5.901, -9.299], [-3.142, 7.861, -9.352], [-0.07, 5.879, -9.264], [-0.016, 0.681, -9.256], [-0.011, 3.244, -7.522], [-3.239, 5.217, -7.463], [-3.26, 3.24, -7.488], [-3.229, 8.485, -7.476], [-0.038, 5.218, -7.411], [-3.226, 10.458, -7.405], [1.605, 5.857, -6.527], [-4.844, 5.874, -6.522], [-1.644, 5.861, -6.504], [-1.627, 2.611, -6.566], [-4.866, 7.852, -6.568], [-1.626, 7.836, -6.524], [-1.622, 5.217, -4.648], [-1.619, 3.239, -4.688], [-4.855, 5.236, -4.66], [-1.619, 8.482, -4.665], [1.619, 5.227, -4.658], [1.618, 3.247, -4.686], [-3.239, 2.62, -3.74], [0.0, 5.866, -3.74], [-3.239, 7.846, -3.74], [-3.239, 5.866, -3.74], [0.0, 2.62, -3.74], [0.0, 0.64, -3.74], [0.0, 5.233, -1.87], [0.0, 3.253, -1.87], [-3.239, 5.233, -1.87], [-3.239, 3.253, -1.87], [0.0, 0.008, -1.87], [-3.239, 8.479, -1.87], [-1.619, 2.62, -0.935], [1.619, 5.866, -0.935], [-1.619, 7.846, -0.935], [-1.619, 5.866, -0.935], [1.619, 2.62, -0.935], [-4.858, 5.866, -0.935], [1.619, 5.233, 0.935], [1.619, 3.253, 0.935], [-1.619, 5.233, 0.935], [-1.619, 3.253, 0.935], [-4.858, 5.233, 0.935], [-1.619, 8.479, 0.935], [0.0, 2.62, 1.87], [0.0, 0.64, 1.87], [-3.239, 2.62, 1.87], [0.0, 5.866, 1.87], [-3.239, 7.846, 1.87], [-3.239, 5.866, 1.87], [0.0, 0.008, 3.74], [-3.239, 8.479, 3.74], [0.0, 5.233, 3.74], [0.0, 3.253, 3.74], [-3.239, 5.233, 3.74], [-3.239, 3.253, 3.74], [1.619, 2.622, 4.656], [-4.858, 5.869, 4.665], [-1.618, 2.618, 4.662], [1.617, 5.864, 4.684], [-1.62, 7.835, 4.651], [-1.617, 5.856, 4.687], [-4.853, 5.232, 6.528], [-1.603, 5.23, 6.565], [1.618, 5.251, 6.566], [1.632, 3.274, 6.51], [-1.619, 8.481, 6.511], [-1.613, 3.252, 6.53], [-0.008, 7.834, 7.42], [-3.238, 7.841, 7.424], [0.026, 2.643, 7.44], [-3.24, 5.869, 7.471], [0.019, 0.663, 7.471], [0.003, 5.862, 7.541], [-3.252, 3.3, 9.263], [-3.241, 8.515, 9.268], [0.054, 3.311, 9.286], [-3.253, 5.278, 9.354], [-6.416, 5.257, 9.335], [-0.0, 5.275, 9.459], [-1.618, 2.697, 10.135], [1.703, 5.952, 10.256], [-1.674, 5.988, 10.283], [-1.622, 8.024, 10.293], [-4.815, 7.921, 10.325], [-4.839, 5.896, 10.334], [-0.814, 1.051, 12.23], [-2.31, 6.2, 12.304], [-3.173, 8.88, 12.391], [-1.529, 3.676, 12.496], [-4.804, 5.608, 12.528], [-0.7, 8.2, 12.726], [0.871, 2.962, 12.754], [0.107, 5.575, 12.747], [-3.741, 7.259, 14.316], [-2.969, 4.735, 14.369], [1.916, 4.698, 14.378], [-2.104, 2.056, 14.411], [-2.123, 9.224, 14.722], [0.336, 1.349, 14.74], [-1.297, 6.602, 14.708], [-0.495, 4.001, 14.806], [1.295, 3.086, 16.48], [0.482, 5.705, 16.507], [-3.564, 3.08, 16.471], [-4.379, 5.691, 16.492], [-1.108, 2.377, 16.826], [-1.928, 5.006, 16.824], [-2.731, 7.602, 16.808], [2.935, 4.995, 16.819], [-0.135, 4.091, 18.55], [-0.952, 6.706, 18.537], [-4.993, 4.092, 18.54], [0.675, 1.473, 18.54], [-2.535, 3.394, 18.92], [-3.344, 6.012, 18.923], [-4.153, 8.618, 18.908], [1.506, 6.015, 18.919], [-1.564, 5.111, 20.65], [-2.367, 7.708, 20.645], [-3.184, 10.335, 20.63], [-0.751, 2.488, 20.641], [-3.968, 4.409, 20.985], [-4.775, 7.012, 20.957], [0.888, 4.402, 20.976], [0.082, 7.02, 20.964]]}}], "notes_on_the_results": {"notes": ["at electron barriers under 0.37 eV the Fermi level is inside r²SCAN's own conduction band, whose electrons may hold the barrier up"]}, "run_times": ["structure search with the learned potential PET-MAD, 4 runs (152 to 200 atoms): 751 to 1,063 s each on 16 vCPUs (AMD EPYC).", "r²SCAN relaxation in our DFT code, 4 runs (152 to 200 atoms): 145 to 464 s each on 16 vCPUs (AMD EPYC).", "r²SCAN single point in our DFT code (200 atoms): 1,213 s on 16 vCPUs (AMD EPYC).", "r²SCAN single point in our DFT code, 3 runs (152 to 160 atoms): 278 to 378 s each on 16 vCPUs (AMD EPYC)."]}